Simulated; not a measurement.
{"formula": "CaAl", "space_group": "Pmmn", "property": "relaxed structure and formation energy", "method": {"name": "r²SCAN", "program": "dft", "known_error": "On alloys and other crystals with few anions or none in our tests, it missed measured formation enthalpies by 0.05 eV per atom and volumes by 1.5% on average. Its competing phases and elements may have used any of our builds. Put on one zero, their energies agreed within 0.13 meV per atom in nine of ten, but about one magnetic run in fifty ended in another state."}, "notes": ["A learned potential took the relaxation's first steps, and DFT finished it. No distortion of lower symmetry was looked for, except any that an order of spins or orbitals brings, so the crystal may be unstable against one.", "The hull is built from a list of measured and predicted phases of these elements, in the same method. Most of those were relaxed by a learned potential and then loosely by DFT, which in a few left the potential's cell as it was.", "The states at the Fermi level are averaged over about 0.1 eV.", "A label such as Ca1 counts that element's sites, in the structure's order.", "The formation energy is relative to fcc Ca and fcc Al."], "structure": {"origin_choice": 2, "cell": {"a": 5.643, "b": 9.383, "c": 9.864}, "sites": [["Ca", "2a", 0.25, 0.25, 0.0082], ["Ca", "4e", 0.25, 0.0633, 0.4159], ["Ca", "4e", 0.25, 0.5505, 0.8083], ["Al", "2b", 0.25, 0.75, 0.5487], ["Al", "4e", 0.25, 0.6029, 0.1251], ["Al", "4f", 0.007, 0.25, 0.6859]], "relaxed_in": "r²SCAN", "before_relaxation": {"source": "a guess, made by putting other elements into another crystal's structure, and relaxing or resizing it with learned potentials", "space_group": "Pmmn", "origin_choice": 2, "cell": {"a": 5.707, "b": 9.365, "c": 9.85}, "sites": [["Ca", "2a", 0.25, 0.25, 0.0071], ["Ca", "4e", 0.25, 0.0646, 0.416], ["Ca", "4e", 0.25, 0.5517, 0.8067], ["Al", "2b", 0.25, 0.75, 0.5476], ["Al", "4e", 0.25, 0.6022, 0.1257], ["Al", "4f", 0.0077, 0.25, 0.6862]]}}, "values": {"formation_energy_eV_per_atom": -0.29, "energy_above_hull_meV_per_atom": 0, "cohesive_energy_eV_per_atom": 3.13, "band_gap_eV": 0.0, "states_at_fermi_level_per_eV_per_atom": 0.46, "unenhanced_sommerfeld_coefficient_mJ_per_K2_per_mol_of_atoms": 1.07, "density_g_per_cm3": 2.13, "volume_Å3_per_atom": 26.11, "magnetic_order": "none", "dimensions_of_bonding": 3, "is_polar": false, "nearest_neighbours_Å": {"Al–Al": 2.73, "Ca–Al": 3.16}, "neighbours": {"Ca1": "8 Al (4 at 3.41, 2 at 3.46 and 2 at 3.51 Å) and 8 Ca (2 at 3.44, 4 at 3.84 and 2 at 4.39 Å)", "Ca2": "8 Al at 3.22 to 3.47 Å and 7 Ca at 3.48 to 4.39 Å", "Ca3": "6 Al at 3.16 to 3.36 Å and 7 Ca at 3.44 to 4.01 Å", "Al1": "2 Al at 2.73 Å (64° apart) and 8 Ca (2 at 3.17, 2 at 3.22 and 4 at 3.34 Å)", "Al2": "3 Al (2 at 2.74 and 1 at 2.76 Å) and 7 Ca at 3.16 to 3.51 Å", "Al3": "5 Al (1 at 2.73, 3 at 2.74 and 1 at 2.90 Å) and 7 Ca at 3.36 to 3.47 Å [icosahedron]"}, "lowest_mixture_of_other_formulas": [{"formula": "Ca4Al5", "space_group": "P6_3/mmc", "share_of_atoms": 0.804, "formation_energy_eV_per_atom": -0.315, "structure_is_by_analogy": true}, {"formula": "Ca8Al3", "space_group": "P-1", "share_of_atoms": 0.196, "formation_energy_eV_per_atom": -0.185, "structure_is_from": "the Materials Project"}], "energy_above_that_mixture_meV_per_atom": 0}, "notes_on_the_results": {"notes": ["Learned potentials relaxed some other structures of this formula and put them higher, and DFT didn't calculate them, so one may still be lower. The nearest are in space groups Cmcm and I4/mmm, and are estimated to lie about 35 and 40 meV per atom higher.", "The relaxed crystal is itself among the listed phases, one built by analogy with a form of EuAl.", "Weak moments appear on a coarse mesh of k-points, but not on the finest."]}, "run_times": {"relaxation_and_ground_state": ["The learned potential PET-MAD, first guess at the structure, which DFT may not use (20 atoms): 11 s on 4 vCPUs (Intel Xeon).", "r²SCAN single point, 2 runs (20 atoms): 15 s (60 k-points, light settings) and 39 s (24 k-points, spin-polarised) on 4 vCPUs (AMD EPYC).", "r²SCAN single point, 13 runs (20 atoms, spin-polarised): from 11 s (60 k-points, light settings) to 54 s (168 k-points) on 16 vCPUs (AMD EPYC), summing to 4.7 min.", "r²SCAN relaxation (20 atoms, 72 k-points, spin-polarised, 4 steps): 29 s on 16 vCPUs (AMD EPYC).", "r²SCAN single point with band energies (20 atoms, 90 k-points, bands at 111 k-points): 17 s on 16 vCPUs (AMD EPYC).", "Together these used 92 vCPU-minutes."]}}